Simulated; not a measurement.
{"formula": "Ge2P2Se6", "space_group": "Pc", "property": "spin–orbit splittings at the band edges", "method": {"name": "r²SCAN with spin–orbit coupling", "program": "dft", "known_error": "In our tests on 11 semiconductors with no atom heavier than tellurium, r²SCAN's split-off energies were typically 5% under the measured ones (in Carrier and Wei, arXiv:cond-mat/0403409), while its gaps are usually too narrow, and its spin splittings have had only one test against measurement (Sakano et al., arXiv:1205.3005)."}, "notes": ["The bands, and so the gap, were made self-consistent with spin–orbit coupling, with no atom moved.", "Coordinates of k are in the reciprocal axes of the conventional cell.", "The remaining notes are on the crystal's structure and ground state.", "The gap in r²SCAN+rVV10 is typically 20 to 30% too narrow, by our tests."], "structure": {"cell": {"a": 6.723, "b": 7.695, "c": 11.939, "beta": 124.42}, "sites": [["Ge", "2a", 0, 0.1015, 0], ["Ge", "2a", 0.4909, 0.3545, 0.468], ["P", "2a", 0.6418, 0.1417, 0.2378], ["P", "2a", 0.9008, 0.3528, 0.3671], ["Se", "2a", 0.072, 0.4522, 0.2679], ["Se", "2a", 0.1574, 0.2247, 0.5624], ["Se", "2a", 0.3938, 0.249, 0.0358], ["Se", "2a", 0.4858, 0.0611, 0.3497], ["Se", "2a", 0.6631, 0.4502, 0.8634], ["Se", "2a", 0.8704, 0.0721, 0.7528]], "relaxed_in": "r²SCAN+rVV10", "starting_structure": "a guess, made by putting other elements into another crystal's structure, and relaxing or resizing it with learned potentials"}, "values": {"r²SCAN_gap_without_the_coupling_eV": 1.76, "r²SCAN_gap_with_the_coupling_eV": 1.72, "valence_top_at": "near k = (0.46, 0, −0.17)", "conduction_bottom_at": "near k = (0.5, 0.25, −1)", "valence_spin_splitting_meV": 46, "valence_spin_splitting_coefficient_α_eV_Å": 0.21, "conduction_spin_splitting_meV": 25}, "ground_state": {"method": "r²SCAN+rVV10", "program": "dft", "energy_above_hull_meV_per_atom": 50, "magnetic_order": "none"}, "notes_on_the_results": {"notes": ["Without the coupling, neither edge is a threefold level that lies clear of the other bands, so no split-off energy is given.", "Spins at the valence edge: the band's two branches lie 46 meV apart. The edge lies 0.139 Å⁻¹ from the zone-boundary point k = (0.5, 0, −1), where time reversal makes them meet, and 15 meV higher than the band there. Near that point they part by 2αk, with a linear coefficient α of 0.21 eV Å roughly along [2 0 1], 0.14 along [0 1 0], and next to nothing at right angles to both. The spins mix Rashba's pattern with Dresselhaus's. Their component along any one axis makes up at most 70% of their squared length, with each direction of k weighted by its splitting squared. Rashba's pattern makes up 53% of the spins' squared length, with the same weights.", "Spins at the conduction edge: the band's two branches lie 25 meV apart, with their spins roughly along [1 0 0]. The edge is a valley away from the k-points at which time reversal makes them meet, so it has no linear coefficient. Of such points the band comes nearest to the edge at the zone-boundary point k = (0.5, 0, −1), 187 meV higher, near which its branches part by 2αk, with α of 0.22 eV Å along [0 1 0], 0.08 roughly along [3 0 1], and next to nothing at right angles to both."]}, "run_times": {"this_property": ["r²SCAN single point (20 atoms, 24 k-points): 20 s on 4 vCPUs (AMD EPYC).", "r²SCAN single point (20 atoms, 72 k-points): 18 s on 16 vCPUs (AMD EPYC).", "r²SCAN single point with band energies, 3 runs (20 atoms, 24 k-points): from 15 s (bands at 17 k-points) to 29 s (bands at 70 k-points) on 16 vCPUs (AMD EPYC), summing to 71 s.", "r²SCAN+SOC single point with band energies (20 atoms, 24 k-points, with a search for the band edges over many further k-points): 2.6 min on 16 vCPUs (AMD EPYC).", "Together these used 67 vCPU-minutes."]}}